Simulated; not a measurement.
{"formula": "TlAuBr6", "space_group": "P-1", "property": "relaxed structure and formation energy", "method": {"name": "r²SCAN+rVV10", "program": "dft", "known_error": "On layered crystals in our tests, it missed measured formation enthalpies by 0.08 eV per atom and volumes by 1.9% on average. Its competing phases and elements may have used any of our builds. Put on one zero, their energies agreed within 0.13 meV per atom in nine of ten, but about one magnetic run in fifty ended in another state."}, "notes": ["The values with spin–orbit coupling rest on a further run, with no atom moved. All the others leave it out.", "The hull is built from a list of measured and predicted phases of these elements, in the same method. Most of those were relaxed by a learned potential and then loosely by DFT, which in a few left the potential's cell as it was.", "In our tests the cohesive energies of 22 transition metals missed by 0.4 eV per atom on average, and a compound carries its elements' errors in proportion.", "Without spin–orbit coupling, which lowers free atoms of Tl, Pb, Bi and Po, the cohesive energy is too high.", "A label such as Br1 counts that element's sites, in the structure's order.", "The formation energy is relative to hcp Tl, fcc Au and solid Br₂.", "Our list of phases has no other structure of this formula, so none was compared.", "In our tests on compounds of Rh, Ir, Pd, Pt or Au with oxygen or a halogen, the gap in r²SCAN+rVV10 was typically 30 to 50% narrower than HSE06's, which may itself be too wide."], "structure": {"cell": {"a": 5.97, "b": 7.262, "c": 6.633, "alpha": 68.25, "beta": 72.52, "gamma": 81.96}, "sites": [["Tl", "1a", 0, 0, 0], ["Au", "1e", 0.5, 0.5, 0], ["Br", "2i", 0.0884, 0.7963, 0.3695], ["Br", "2i", 0.2632, 0.3807, 0.8298], ["Br", "2i", 0.4373, 0.8372, 0.7535]], "relaxed_in": "r²SCAN+rVV10", "before_relaxation": {"source": "a calculated one from the Alexandria database", "space_group": "P-1", "cell": {"a": 6.24, "b": 7.446, "c": 7.474, "alpha": 64.64, "beta": 82.34, "gamma": 84.69}, "sites": [["Tl", "1a", 0, 0, 0], ["Au", "1e", 0.5, 0.5, 0], ["Br", "2i", 0.1134, 0.8062, 0.3475], ["Br", "2i", 0.2562, 0.3851, 0.8362], ["Br", "2i", 0.3804, 0.8456, 0.7927]]}}, "values": {"formation_energy_eV_per_atom": -0.342, "energy_above_hull_meV_per_atom": 33, "cohesive_energy_eV_per_atom": 2.22, "band_gap_eV": 1.27, "gap_is_direct": false, "least_direct_gap_eV": 1.34, "density_g_per_cm3": 5.74, "volume_Å3_per_atom": 31.83, "magnetic_order": "none", "formation_energy_with_spin_orbit_eV_per_atom": -0.335, "band_gap_with_spin_orbit_eV": 1.23, "least_direct_gap_with_spin_orbit_eV": 1.27, "dimensions_of_bonding": 2, "is_polar": false, "nearest_neighbours_Å": {"Au–Br": 2.44, "Tl–Br": 2.52}, "neighbours": {"Tl": "6 Br (2 at 2.52, 2 at 2.98 and 2 at 3.04 Å, the nearest two 180° apart)", "Au": "4 Br (2 at 2.44 and 2 at 2.46 Å) [AuBr₄ square]", "Br1": "1 Tl at 2.52 Å", "Br2": "1 Au at 2.46 Å and 1 Tl at 3.04 Å (Au–Br–Tl 131°)", "Br3": "1 Au at 2.44 Å and 1 Tl at 2.98 Å (Au–Br–Tl 107°)"}, "lowest_mixture_of_other_formulas": [{"formula": "AuBr3", "space_group": "P2_1/c", "share_of_atoms": 0.5, "formation_energy_eV_per_atom": -0.172, "structure_is_from": "the Materials Project"}, {"formula": "TlBr3", "space_group": "C2/m", "share_of_atoms": 0.5, "formation_energy_eV_per_atom": -0.577, "structure_is_by_analogy": true}], "energy_above_that_mixture_meV_per_atom": 33}, "notes_on_the_results": {"notes": ["DFT reaches this structure both by itself and after a learned potential has taken the relaxation's first steps. No distortion of lower symmetry was looked for, except any that an order of spins or orbitals brings, so the crystal may be unstable against one.", "Through its 6 Br, Tl shares corners with 4 Au. Through its 4 Br, Au shares corners with 4 Tl.", "The strongest bonds, judged by their lengths, form layers, and the shortest contact between those is Br–Br at 3.25 Å.", "No moments survive from a start with parallel spins.", "The band gap is indirect, from the zone-boundary point k = (0.5, 0, 0.5) to a point near k = (0.25, 0.36, 0.37). The least direct gap lies at the zone-boundary point k = (0.5, 0.5, 0.5). Here k is in the reciprocal axes of the conventional cell."]}, "run_times": {"relaxation_and_ground_state": ["The learned potential PET-MAD, first guess at the structure, which DFT may not use (8 atoms): 14 s on 4 vCPUs (Intel Xeon).", "r²SCAN+rVV10 single point, 3 runs (8 atoms, 36 k-points): from 8 s to 16 s (spin-polarised) on 4 vCPUs (Intel Xeon), summing to 38 s.", "r²SCAN+rVV10 relaxation, 5 runs (8 atoms): from 7 s (36 k-points, 8 steps) to 14 s (24 k-points, 8 steps) on 16 vCPUs, summing to 53 s.", "r²SCAN+rVV10 single point with band energies, 2 runs (8 atoms, 36 k-points): 7 s (bands at 82 k-points) and 9 s (bands at 181 k-points) on 16 vCPUs (Intel Xeon).", "r²SCAN+rVV10 single point with band energies (8 atoms, 36 k-points, bands at 45 k-points): 11 s on 4 vCPUs (Intel Xeon).", "r²SCAN+rVV10+SOC single point with band energies (8 atoms, 36 k-points, bands at 13 k-points): 5 s on 16 vCPUs (AMD EPYC).", "Together these used 24 vCPU-minutes."]}}